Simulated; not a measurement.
{"formula": "Ba2SrOsO6", "space_group": "I4/m", "property": "altermagnetism and spin splitting", "method": {"name": "r²SCAN", "program": "dft", "known_error": "Its classing of a given order agreed with a second analysis for all 137 antiferromagnets in our tests, so it is as sure as the calculated order and structure."}, "notes": ["These values belong to the calculated collinear order, which may well not be the real one, and another order would have others.", "The values leave out spin–orbit coupling.", "The remaining notes are on the crystal's structure and ground state.", "Without a U, r²SCAN can turn an insulating oxide or halide with moments into a metal.", "The magnetic orders were compared without spin–orbit coupling, which is strong on Os, and can change which is lowest.", "r²SCAN can give a metal moments that are too large, or that the real one lacks, and can choose the wrong order."], "caution": "The crystal's structure or ground state is in some doubt; see the notes after the results.", "values": {"is_altermagnet": false, "largest_spin_moment_within_a_sphere_μB": 0.85}, "structure": {"cell": {"a": 5.983, "c": 8.736}, "sites": [["Ba", "4d", 0, 0.5, 0.25], ["Sr", "2a", 0, 0, 0], ["Os", "2b", 0, 0, 0.5], ["O", "4e", 0, 0, 0.2752], ["O", "8h", 0.231, 0.3297, 0]], "relaxed_in": "r²SCAN", "starting_structure": "a calculated one from the Open Quantum Materials Database"}, "ground_state": {"method": "r²SCAN", "program": "dft", "energy_above_hull_meV_per_atom": 0, "magnetic_order": "antiferromagnetic"}, "notes_on_the_results": {"notes": ["In the calculated order, spins are parallel out to 5.98 Å, and opposed in all of the Os–Os pairs at 6.08 Å and in none at 8.46 Å. The real crystal's pattern can be another.", "It isn't an altermagnet, since a translation takes one spin's atoms to the other's, which makes the two spins' bands the same at every k-point. None of the orders that were searched is one.", "The remaining notes are on the crystal's structure and ground state.", "The Os ions lie on a symmetry axis and, by a rough count from the net moment, may have their d level partly filled. Uniform strains that split it led to no clearly lower state, but no run started from a Jahn–Teller distortion that alternates from ion to ion. So r²SCAN could have missed a gap that needs such a distortion, or an order of the orbitals or charges.", "Spin–orbit coupling takes the ground state's density of states at the Fermi level from 0.38 to 0.30 per eV per atom."]}}